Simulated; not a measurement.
{"formula": "BaIrO4", "space_group": "P-1", "property": "band gap and magnetic moments under pressure", "method": {"name": "r²SCAN, from cells of slightly less and more volume with the shape and atoms relaxed, at 0 K", "program": "dft", "known_error": "In our tests of r²SCAN on nine mostly stiff crystals without moments, the gap's dE/d ln V was on average 1.0 eV from the measured one and its dE/dP 7 meV per GPa, though a soft crystal's error per GPa can be many times that, and those tests say nothing of a magnet's slopes."}, "notes": ["The slopes leave out spin–orbit coupling, which can change them.", "The remaining notes are on the crystal's structure and ground state.", "The magnetic orders were compared without spin–orbit coupling, which is strong on Ir, and can change which is lowest.", "r²SCAN can choose the wrong magnetic order, or give one to a crystal that really has none."], "caution": "The crystal's structure or ground state is in some doubt; see the notes after the results.", "structure": {"cell": {"a": 5.677, "b": 6.207, "c": 6.346, "alpha": 102.33, "beta": 109.86, "gamma": 100.52}, "sites": [["Ba", "2i", 0.1447, 0.2479, 0.3365], ["Ir", "2i", 0.4966, 0.2516, 0.9962], ["O", "2i", 0.2091, 0.139, 0.7269], ["O", "2i", 0.3077, 0.9627, 0.0667], ["O", "2i", 0.3224, 0.6602, 0.6849], ["O", "2i", 0.3229, 0.5075, 0.0783]], "relaxed_in": "r²SCAN", "starting_structure": "a calculated one from the Alexandria database"}, "values": {"gap_slope_with_pressure_meV_per_GPa": 27.7, "gap_slope_with_log_volume_eV": -1.64, "least_direct_gap_slope_with_log_volume_eV": -1.65, "log_moment_slope_with_log_volume": -0.16, "hydrostatic_bulk_modulus_GPa": 59.2}, "ground_state": {"method": "r²SCAN", "program": "dft", "energy_above_hull_meV_per_atom": 71, "band_gap_eV": 0.57, "band_gap_with_spin_orbit_eV": 0.55, "magnetic_order": "antiferromagnetic", "kind_of_order_is_decided_in_this_method": false}, "notes_on_the_results": {"notes": ["With 2% less and more volume (steps of 0.02 in ln V), and the shape and atoms relaxed, in the same magnetic order, the pressure changes by +1.19 and −1.18 GPa, which is a bulk modulus of 59.2 GPa. Each 1% of volume changes a by 0.36%, b by 0.15% and c by 0.45%, and the angles too.", "The r²SCAN gap changes by +34 meV when squeezed and by −32 meV when stretched, so dE/d ln V is −1.64 eV and dE/dP is 27.7 meV per GPa.", "The least direct gap changes by +35 meV when squeezed and by −31 meV when stretched, so its dE/d ln V is −1.65 eV and its dE/dP is 27.9 meV per GPa.", "The integral of the spin density's size, which is 0.18 μB per atom, changes by +0.31% when squeezed and by −0.32% when stretched, so d ln m/d ln V is −0.16.", "The remaining notes are on the crystal's structure and ground state.", "The crystal's relaxation began in space group C2/c with 12 atoms in the primitive cell, and didn't keep that symmetry.", "The magnetic order is undecided, since the lowest states are too close to rank with confidence.", "Without a U, the gap in r²SCAN of a compound with moments on an open d shell can be several times too narrow."]}, "run_times": {"this_property": ["r²SCAN relaxation in a fixed cell, 11 runs (24 atoms, 120 k-points, spin-polarised): from 54 s (5 steps) to 97 s (7 steps) on 16 vCPUs (AMD EPYC), summing to 14 min.", "r²SCAN single point with band energies, 3 runs (24 atoms, 120 k-points, spin-polarised): from 41 s (bands at 47 k-points) to 45 s (bands at 79 k-points) on 16 vCPUs (AMD EPYC), summing to 2.2 min.", "Together these used 4.3 vCPU-hours."]}}